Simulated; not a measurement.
{"formula": "Li2CaGeO4", "space_group": "I-42m", "property": "Raman spectrum", "method": {"name": "harmonic modes at Γ, from force constants, Born charges and Raman tensors by perturbation theory in r²SCAN, with Placzek's formula for a powder's areas at 532 nm and 300 K, off resonance", "program": "The DFT code, with our own scripts for the modes, their symmetries and their areas", "known_error": "In our tests on 40 insulators, half of 110 measured Raman lines were met within 1.4%, and nine in ten within 7%; the line of largest area was the one that is measured strongest in 8 of 10 crystals (whose spectra we took from memory), and no efficiency was set against a measured one."}, "notes": ["Strongest means of largest area. Widths aren't calculated, and a narrow line may stand taller.", "Only a few kinds of bond are examined in naming a mode's motion, so it may also stretch others.", "Stability away from Γ wasn't calculated.", "The remaining notes are on the crystal's structure and ground state.", "The gap in r²SCAN is typically 20 to 30% too narrow, by our tests."], "values": {"lines_allowed_by_symmetry": 14, "strongest_line_cm-1": 732, "strongest_line_percent_of_area": 63, "strongest_line_efficiency_1e-9_per_cm_per_sr": 130, "total_efficiency_1e-9_per_cm_per_sr": 210, "lines": [{"frequency_cm-1": 185, "symmetry": "B2", "area_percent_of_strongest": 2, "kinetic_energy_and_motion": "Ca 76%, O 15%"}, {"frequency_cm-1": 239, "symmetry": "E", "area_percent_of_strongest": "<1", "kinetic_energy_and_motion": "Ca 77%"}, {"frequency_cm-1": 281, "symmetry": "E", "area_percent_of_strongest": 2, "kinetic_energy_and_motion": "O 98%; turns GeO₄ groups"}, {"frequency_cm-1": 317, "symmetry": "A1", "area_percent_of_strongest": 20, "kinetic_energy_and_motion": "O 100%; bends GeO₄ groups"}, {"frequency_cm-1": 363, "symmetry": "E", "area_percent_of_strongest": 4, "kinetic_energy_and_motion": "O 52%, Ge 30%, Li 17%; bends GeO₄ groups"}, {"frequency_cm-1": 369, "symmetry": "B2", "area_percent_of_strongest": 2, "kinetic_energy_and_motion": "Li 82%"}, {"frequency_cm-1": 373, "symmetry": "B2", "area_percent_of_strongest": 1, "kinetic_energy_and_motion": "O 62%, Ge 26%; bends GeO₄ groups"}, {"frequency_cm-1": 393, "symmetry": "B1", "area_percent_of_strongest": "<1", "kinetic_energy_and_motion": "O 97%; bends GeO₄ groups"}, {"frequency_cm-1": 415, "symmetry": "B1", "area_percent_of_strongest": "<1", "kinetic_energy_and_motion": "Li 97%"}, {"frequency_cm-1": 480, "symmetry": "E", "area_percent_of_strongest": "<1", "kinetic_energy_and_motion": "Li 99%"}, {"frequency_cm-1": 499, "symmetry": "E", "area_percent_of_strongest": "<1", "kinetic_energy_and_motion": "Li 76%, O 23%"}, {"frequency_cm-1": 710, "symmetry": "B2", "area_percent_of_strongest": 15, "kinetic_energy_and_motion": "O 87%; stretches Ge–O antisymmetrically"}, {"frequency_cm-1": 720, "symmetry": "E", "area_percent_of_strongest": 11, "kinetic_energy_and_motion": "O 85%, Ge 15%; stretches Ge–O antisymmetrically"}, {"frequency_cm-1": 732, "symmetry": "A1", "area_percent_of_strongest": 100, "kinetic_energy_and_motion": "O 100%; stretches Ge–O symmetrically"}], "optical_modes_by_where_symmetry_allows_them": {"Raman": "2A1 + 2B1", "Raman and infrared": "4B2 + 6E", "neither Raman nor infrared": "A2"}, "mean_electronic_permittivity": 3.12}, "structure": {"cell": {"a": 5.124, "c": 6.583}, "sites": [["Li", "4d", 0, 0.5, 0.25], ["Ca", "2a", 0, 0, 0], ["Ge", "2b", 0, 0, 0.5], ["O", "8i", 0.2019, 0.2019, 0.3508]], "relaxed_in": "r²SCAN", "starting_structure": "a measured one from the Crystallography Open Database"}, "ground_state": {"method": "r²SCAN", "program": "dft", "energy_above_hull_meV_per_atom": 0, "magnetic_order": "none"}, "notes_on_the_results": {"notes": ["In the vibration at 732 cm⁻¹, with the largest move of an atom taken as 0.1 Å, the first-order changes of length include +0.10 Å for Ge–O (1.76 Å long), −0.03 Å for Li–O (1.96 Å long) and −0.05 to 0.00 Å for Ca–O (2.37 to 2.73 Å long, and changing most at 2.37).", "Polar modes are given at their transverse frequencies, with only the Raman area that is scattered within about 15 cm⁻¹ of those. Their longitudinal and oblique waves scatter at other frequencies, up to 819 cm⁻¹, and are left out of the lines, the total and the shares."]}, "run_times": {"this_property": ["r²SCAN DFPT Γ-point phonons, permittivity and Born charges with their ground state (8 atoms, 5×5×5 k-mesh, further k-points of its own for the field's response): 22 s on 4 vCPUs (AMD EPYC).", "r²SCAN DFPT Raman tensors and χ⁽²⁾ with their ground state (8 atoms, 4×4×4 k-mesh, further k-points of its own for the field's response): 14 s on 16 vCPUs (AMD EPYC).", "Together these used 5.2 vCPU-minutes."]}}